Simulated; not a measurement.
{"formula": "ZrFe5B2", "space_group": "Immm", "property": "electric field gradients and quadrupole couplings", "method": {"name": "r²SCAN", "program": "dft", "known_error": "In our tests on 74 crystals, none a known magnet or with a U, 83 quadrupole couplings lay typically 10% from the measured ones, but small ones can be far off, and in four salts with nearly degenerate d orbitals Fe's Mössbauer splittings were mostly 1.6 to 3 times too large."}, "notes": ["The gradients are for atoms at rest. Vzz is the tensor's principal value of largest size. A coupling is the size of eQVzz/h, for the isotope's tabulated quadrupole moment Q (Stone, IAEA, INDC(NDS)-0833, 2021). A site's number counts its element's sites in the structure's order.", "The gradients are those of the magnetic state, whose order, uneven filling of the orbitals or slight distortion can give a site a gradient or an asymmetry that the structure's symmetry forbids. Where it makes a site's atoms differ, the largest is given. An NQR line leaves out the hyperfine field of that order, which would split it.", "The remaining notes are on the crystal's structure and ground state.", "r²SCAN puts the magnetic metals Cr, Fe and Co too low in energy beside many of their compounds, so one that has been made can seem unstable, most of all where that element is among its competing phases.", "r²SCAN can give a metal moments that are too large, or that the real one lacks, and can choose the wrong order."], "caution": "Some of these results are doubtful; see the notes after them.", "structure": {"cell": {"a": 3.209, "b": 6.583, "c": 8.473}, "sites": [["Zr", "2a", 0, 0, 0], ["Fe", "2d", 0.5, 0, 0.5], ["Fe", "8l", 0, 0.1862, 0.3404], ["B", "4j", 0.5, 0, 0.2402]], "relaxed_in": "r²SCAN", "starting_structure": "a guess, made by putting other elements into a known structure and scaling its cell"}, "values": {"sites": {"Zr": {"Vzz_1e21_V_per_m2": -2.22, "asymmetry": 0.81, "isotope": "91Zr", "quadrupole_coupling_size_MHz": 9.46, "highest_NQR_line_MHz": 2.58}, "Fe1": {"Vzz_1e21_V_per_m2": 3.35, "asymmetry": 0.39}, "Fe2": {"Vzz_1e21_V_per_m2": -4.29, "asymmetry": 0.13}, "B": {"Vzz_1e21_V_per_m2": 0.34, "asymmetry": 0.81, "Vzz_axis": "along a", "isotope": "11B", "quadrupole_coupling_size_MHz": 0.333, "highest_NQR_line_MHz": 0.184}}}, "ground_state": {"method": "r²SCAN", "program": "dft", "energy_above_hull_meV_per_atom": 108, "magnetic_order": "ferromagnetic"}, "notes_on_the_results": {"notes": ["By Löwdin's projections, B's p orbital along the axis of Vzz holds 0.93 electrons, and the two across it 1.02 each on average. These counts move charge from anions to cations, so they compare only between sites with like neighbours, and to about 0.03 electron. In our tests an imbalance of under 0.2 electron followed the gradient poorly.", "At Zr, Fe1 and Fe2, a coarser mesh of k-points may change the gradient by up to a quarter, or by 0.04 × 10²¹ V/m² where it is small.", "Where the asymmetry is near 1, Vzz's sign and axis say little."]}, "run_times": {"this_property": ["r²SCAN single point with electric field gradients, 2 runs (8 atoms, spin-polarised): 54 s (2,160 k-points) and 2.3 min (5,120 k-points) on 16 vCPUs (Intel Xeon).", "r²SCAN single point (8 atoms, 1,152 k-points, spin-polarised): 43 s on 16 vCPUs (Intel Xeon).", "Together these used 63 vCPU-minutes."]}}